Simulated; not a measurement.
{"formula": "AcH2Br", "space_group": "P-3m1", "property": "spin–orbit splittings at the band edges", "method": {"name": "r²SCAN with spin–orbit coupling", "program": "dft", "known_error": "In our tests on 11 semiconductors with no atom heavier than tellurium, r²SCAN's split-off energies were typically 5% under the measured ones (in Carrier and Wei, arXiv:cond-mat/0403409), while its gaps are usually too narrow, and its spin splittings have had only one test against measurement (Sakano et al., arXiv:1205.3005)."}, "notes": ["The bands, and so the gap, were made self-consistent with spin–orbit coupling, with no atom moved.", "The crystal has an inversion, which with time reversal keeps every level twofold, so no band's spins are split.", "Coordinates of k are in the reciprocal axes of the conventional cell.", "The remaining notes are on the crystal's structure and ground state.", "The gap in r²SCAN+rVV10 is typically 20 to 30% too narrow, by our tests."], "values": {"r²SCAN_gap_without_the_coupling_eV": 3.27, "r²SCAN_gap_with_the_coupling_eV": 3.28, "valence_top_at": "near k = (0, 0, 0.49)", "conduction_bottom_at": "K", "valence_spin_splitting_meV": 0, "valence_spin_splitting_coefficient_α_eV_Å": 0, "conduction_spin_splitting_meV": 0, "conduction_spin_splitting_coefficient_α_eV_Å": 0}, "structure": {"cell": {"a": 4.219, "c": 10.735}, "sites": [["Ac", "2d", "1/3", "2/3", 0.1682], ["H", "2c", 0, 0, 0.1456], ["H", "2d", "1/3", "2/3", 0.9344], ["Br", "2d", "1/3", "2/3", 0.6432]], "relaxed_in": "r²SCAN+rVV10", "starting_structure": "a calculated one from the Alexandria database"}, "ground_state": {"method": "r²SCAN+rVV10", "program": "dft", "energy_above_hull_meV_per_atom": 0, "magnetic_order": "none"}, "notes_on_the_results": {"notes": ["Without the coupling, neither edge is a threefold level that lies clear of the other bands, so no split-off energy is given."]}, "run_times": {"this_property": ["r²SCAN single point, 2 runs (8 atoms): 5 s (72 k-points) and 7 s (243 k-points) on 4 vCPUs (AMD EPYC).", "r²SCAN single point with band energies, 2 runs (8 atoms, 72 k-points): 5 s (bands at 20 k-points) and 11 s (bands at 59 k-points) on 4 vCPUs (AMD EPYC).", "r²SCAN+SOC single point with band energies (8 atoms, 72 k-points, with a search for the band edges over many further k-points): 38 s on 16 vCPUs (AMD EPYC).", "Together these used 12 vCPU-minutes."]}}